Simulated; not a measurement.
{"formula": "Fr2K5O2Cl3", "space_group": "I4/mmm", "property": "refractive index and optical absorption", "method": {"name": "r²SCAN+rVV10 by independent particles, moved to HSE06's gap, without excitons, local fields, phonons or spin–orbit coupling", "program": "dft", "known_error": "In our tests on 54 crystals with direct gaps over 1.2 eV, it missed the refractive index measured below the gap by 3% on average, while Abbe numbers were about a quarter too high, and absorption near the edge was often only half the measured."}, "notes": ["The onsets share the error of HSE06's gap. In our tests on 150 semiconductors to which it gave 1 to 4 eV, HSE06 missed the measured gap by 0.3 eV on average, and was up to about 1 eV too narrow in ionic ones.", "The remaining notes are on the crystal's structure and ground state.", "Nearly all the compounds of Fr from which the hull is built are copies of like elements' compounds, so a missing competing phase is likelier than usual.", "The gap in r²SCAN+rVV10 is typically 20 to 30% too narrow, by our tests."], "structure": {"cell": {"a": 5.131, "c": 27.412}, "sites": [["Fr", "4e", 0, 0, 0.194], ["K", "2a", 0, 0, 0], ["K", "8g", 0, 0.5, 0.0906], ["O", "4e", 0, 0, 0.094], ["Cl", "2b", 0, 0, 0.5], ["Cl", "4e", 0, 0, 0.3336]], "relaxed_in": "r²SCAN+rVV10", "starting_structure": "a guess, made by putting other elements into another crystal's structure, with its cell estimated from like compounds, by learned potentials and a fit to DFT's volumes"}, "values": {"refractive_index_at_long_wavelengths": 1.66, "electronic_permittivity": 2.77, "refractive_index_at_589_nm": 1.73, "refractive_index_at_589_nm_by_polarisation": {"across c": 1.67, "along c": 1.86}, "birefringence_at_long_wavelengths": 0.114, "birefringence_at_589_nm": 0.195, "abbe_number": null, "onset_of_direct_absorption_at_1_per_μm_eV": 2.3, "onset_above_band_gap_eV": 0.11, "onset_of_direct_absorption_at_10_per_μm_eV": 5.33, "direct_absorption_at_589_nm_per_μm": 0, "efficiency_of_an_ideal_solar_cell_0.5_μm_thick_by_direct_absorption_percent": 14.6}, "ground_state": {"method": "r²SCAN+rVV10", "program": "dft", "energy_above_hull_meV_per_atom": 14, "magnetic_order": "none"}, "notes_on_the_results": {"notes": ["Every transition is moved up by 0.87 eV, which makes the least direct gap 2.19 eV, as in HSE06. That is also its band gap.", "The transition across r²SCAN+rVV10's least direct gap, at Γ, is weak: its Kane energy 2|p|²/m is 0.14 eV, as a mean over polarisations (0.21 across c and 0.00 along c). That is summed over the 2 transitions within about 0.03 eV of the lowest. No transition at that point up to 3.0 eV higher has a mean Kane energy of 1 eV.", "Some polarisation reaches 1 per μm at 2.28 eV, and at 2.99 eV all of them do, a spread of 0.72 eV. By axis, it is first reached at 2.99 eV across c and 2.28 eV along c.", "Up to 9 eV, the mean ε₂, smoothed by 0.1 eV, has peaks of 0.49 at 3.9 eV and 2.0 at 7.7 eV.", "The mean index rises by 0.0262 from 656 to 486 nm, for an Abbe number of 28.0, which doesn't count, since the crystal absorbs at or near those wavelengths.", "Sunlight (AM1.5G) offers 10.9 mA/cm² above the band gap of 2.19 eV, of which a film 500 nm thick on a mirror, with no reflection at its front, absorbs 8.5. With only the radiative loss of a perfect absorber with that gap, a film's efficiency would be 14.6%."]}, "run_times": {"this_property": ["HSE06 single point with band energies (12 atoms, 49 k-points, bands at 4 k-points): 18 s on 32 vCPUs (Intel Xeon).", "r²SCAN+rVV10 single point with independent-particle optics, 2 runs (12 atoms, 49 k-points): 49 s (1 k-point for the optics, 20 empty bands) and 7.8 min (64 empty bands, k·p interpolation between the k-points) on 4 vCPUs (Intel Xeon).", "Together these used 44 vCPU-minutes."]}}